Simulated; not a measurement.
{"formula": "VFe2Pd9", "space_group": "P4/mmm", "property": "relaxed structure and formation energy", "method": {"name": "r²SCAN", "program": "dft", "known_error": "On magnetic metals in our tests, it missed measured formation enthalpies by 0.08 eV per atom and volumes by 2% on average. Its competing phases and elements may have used any of our builds. Put on one zero, their energies agreed within 0.13 meV per atom in nine of ten, but about one magnetic run in fifty ended in another state."}, "notes": ["A learned potential took the relaxation's first steps, and DFT finished it. No distortion of lower symmetry was looked for, except any that an order of spins or orbitals brings, so the crystal may be unstable against one.", "The hull is built from a list of measured and predicted phases of these elements, in the same method. Most of those were relaxed by a learned potential and then loosely by DFT, which in a few left the potential's cell as it was.", "In our tests the cohesive energies of 22 transition metals missed by 0.4 eV per atom on average, and a compound carries its elements' errors in proportion.", "The states at the Fermi level are averaged over about 0.1 eV.", "A label such as Pd1 counts that element's sites, in the structure's order.", "The formation energy is relative to bcc V, ferromagnetic bcc Fe and fcc Pd (ferromagnetic in r²SCAN, unlike the real metal; the moments lower that metal by about 10 meV per Pd atom).", "Our list of phases has no other structure of this formula, so none was compared.", "r²SCAN puts the magnetic metals Cr, Fe and Co too low in energy beside many of their compounds, so one that has been made can seem unstable, most of all where that element is among its competing phases. In our tests, the formation energies of CoSb, Co₂P, Zr₂Co, HfCo₂, FeGe, FeSi and Cr₃Si lay about 0.1 to 0.2 eV per atom above measured ones, but those of Pt's alloys with Cr or Fe (CrPt₃, FePt, FePt₃ and Fe₃Pt) lay about as far below.", "r²SCAN can give a metal moments that are too large, or that the real one lacks, and can choose the wrong order."], "values": {"formation_energy_eV_per_atom": -0.193, "energy_above_hull_meV_per_atom": 8, "cohesive_energy_eV_per_atom": 4.43, "band_gap_eV": 0.0, "states_at_fermi_level_per_eV_per_atom": 0.59, "unenhanced_sommerfeld_coefficient_mJ_per_K2_per_mol_of_atoms": 1.38, "density_g_per_cm3": 10.74, "volume_Å3_per_atom": 14.43, "magnetic_order": "ferromagnetic", "kind_of_order_is_decided_in_this_method": true, "net_moment_μB_per_formula_unit": 10.56, "dimensions_of_bonding": 3, "is_polar": false, "nearest_neighbours_Å": {"Fe–Pd": 2.72, "Pd–Pd": 2.73, "V–Pd": 2.73}, "neighbours": {"V": "12 Pd (4 at 2.73 and 8 at 2.74 Å) [cuboctahedron]", "Fe": "12 Pd (4 at 2.72, 4 at 2.73 and 4 at 2.75 Å) [cuboctahedron]", "Pd1": "4 V at 2.73 Å and 8 Pd at 2.74 Å [cuboctahedron]", "Pd2": "4 Fe at 2.72 Å and 8 Pd (4 at 2.73 and 4 at 2.74 Å) [cuboctahedron]", "Pd3": "4 Fe at 2.73 Å and 8 Pd at 2.74 Å [cuboctahedron]", "Pd4": "8 Pd (4 at 2.73 and 4 at 2.74 Å), 2 V at 2.74 Å and 2 Fe at 2.75 Å [cuboctahedron]"}, "shortest_distances_of_other_pairs_Å": {"Fe–Fe": 3.85, "V–V": 3.86, "V–Fe": 3.9}, "lowest_mixture_of_other_formulas": [{"formula": "Fe2Pd7", "space_group": "Fmmm", "share_of_atoms": 0.562, "formation_energy_eV_per_atom": -0.157, "structure_is_by_analogy": true}, {"formula": "VPd3", "space_group": "I4/mmm", "share_of_atoms": 0.25, "formation_energy_eV_per_atom": -0.278, "structure_is_from": "the Materials Project"}, {"formula": "VFe2Pd6", "space_group": "Fmmm", "share_of_atoms": 0.188, "formation_energy_eV_per_atom": -0.229, "structure_is_from": "Alexandria"}], "energy_above_that_mixture_meV_per_atom": 8}, "structure": {"cell": {"a": 3.855, "c": 11.655}, "sites": [["V", "1a", 0, 0, 0], ["Fe", "2g", 0, 0, 0.3348], ["Pd", "1c", 0.5, 0.5, 0], ["Pd", "2e", 0, 0.5, 0.5], ["Pd", "2h", 0.5, 0.5, 0.3332], ["Pd", "4i", 0, 0.5, 0.1666]], "relaxed_in": "r²SCAN", "before_relaxation": {"source": "a calculated one from the Alexandria database", "space_group": "P4/mmm", "cell": {"a": 3.892, "c": 11.701}, "sites": [["V", "1a", 0, 0, 0], ["Fe", "2g", 0, 0, 0.3351], ["Pd", "1c", 0.5, 0.5, 0], ["Pd", "2e", 0, 0.5, 0.5], ["Pd", "2h", 0.5, 0.5, 0.3327], ["Pd", "4i", 0, 0.5, 0.165]]}}, "run_times": {"relaxation_and_ground_state": ["The learned potential PET-OMat, first guess at the structure, which DFT may not use (12 atoms): 8 s on 4 vCPUs (Intel Xeon).", "r²SCAN single point, 6 runs (12 atoms): from 17 s (256 k-points, light settings) to 50 s (256 k-points, spin-polarised, light settings) on 4 vCPUs (AMD EPYC), summing to 3.2 min.", "r²SCAN single point, 14 runs (spin-polarised): from 9 s (24 atoms, 128 k-points, light settings) to 56 s (48 atoms, 64 k-points, light settings) on 16 vCPUs (AMD EPYC), summing to 5.7 min.", "r²SCAN relaxation, 2 runs (spin-polarised, 5 steps): 27 s (12 atoms, 256 k-points) and 48 s (24 atoms, 128 k-points) on 16 vCPUs (AMD EPYC).", "r²SCAN single point with band energies (12 atoms, 648 k-points, bands at 126 k-points, spin-polarised): 37 s on 16 vCPUs (AMD EPYC).", "Together these used 2.2 vCPU-hours."]}}